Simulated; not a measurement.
{"formula": "Sb2O3", "space_group": "Pccn", "property": "point defect", "of": {"defect": "Fe on Sb's site"}, "method": {"name": "r²SCAN supercell at one k-point, searched from several starting structures in PBEsol, relaxed in VASP, given its energies by single points in our DFT code, corrected for its size, and set against HSE06's band edges", "program": "VASP 6.6.1 for the supercells' structures, with our DFT code for their energies, our DFT code for the band edges and the permittivity, and pydefect 0.10.1 for the correction", "known_error": "Twenty-nine levels of Ti to Cu, nearly all in tetrahedral semiconductors, were 0.2 eV from measured ones on average, but both in gaps of over 3.5 eV were 0.8 too high; formation energies were 0.5 eV off for Schottky and Frenkel pairs, nearly all in halides, and a like calculation of neutral oxygen vacancies was 0.8 eV off. All those tests but the oxygen vacancies' had VASP's energies for the supercells, and not our DFT code's. The cells weren't relaxed again in our DFT code, which would usually change the energies only slightly. A capture's relaxation and emission peak are more sensitive to that."}, "notes": ["Charges from +1 to −3 were calculated, in a supercell of 80 atoms whose images lie 10.9 Å apart. There, at one mean-value k-point, away from Γ, VASP relaxed 25 defect structures with PBEsol, and then, with r²SCAN, the best at each charge that the defect held. A relaxation stops, often at its first step in the second functional, once it is predicted to gain under 4 meV more in the first or 8 meV in the second, and that gain is counted. One that runs out of steps may have up to 50 meV left. The size correction (after Kumagai and Oba) uses a static permittivity taken as 13 to over 200 by axis. In our DFT code's perturbation theory with r²SCAN a polar vibration is too near zero in frequency to fix the permittivity, and that vibration is taken as real and very soft.", "The remaining notes are on the crystal's structure and ground state.", "The gap in r²SCAN is typically 20 to 30% too narrow, by our tests."], "caution": "Some of these results are doubtful; see the notes after them.", "values": {"host_band_gap_eV": 3.19, "stable_charges": [1, 0, -1, -2], "further_charges_may_be_stable": true, "transition_levels": [{"charges": "+1/0", "above_valence_band_eV": 0.6, "below_conduction_band_eV": 2.6}, {"charges": "0/-1", "above_valence_band_eV": 1.46, "below_conduction_band_eV": 1.73}, {"charges": "-1/-2", "above_valence_band_eV": 2.94, "below_conduction_band_eV": 0.25}], "formation_energy_with_fermi_level_at_valence_band_top_eV": {"+1": 0.91, "0": 1.5, "-1": 2.96, "-2": 5.91}, "formation_energy_with_fermi_level_in_mid_gap_eV": 1.37, "growth_for_these_energies": {"favours_the_defect": "most", "chemical_potentials_from_elements_at_0_K_eV": {"Fe": -0.71, "Sb": 0.0}, "in_equilibrium_with": ["solid Fe₂O₃ from the Materials Project"]}, "unpaired_electrons": {"+1": 4, "0": null, "-1": 4, "-2": 3}, "capture_of_a_carrier": {"charge_before": 0, "captures": "electron", "zero_phonon_line_eV": 1.73, "relaxation_energy_eV": 1.45, "mean_phonon_energy_meV": 60, "huang_rhys_factor": null, "classical_barrier_to_nonradiative_capture_eV": 0.01, "emission_peak_if_radiative_eV": null, "emission_width_at_300_K_eV": null}}, "structure": {"cell": {"a": 5.029, "b": 12.519, "c": 5.438}, "sites": [["Sb", "8e", 0.0465, 0.1274, 0.1786], ["O", "4c", 0.25, 0.25, 0.5247], ["O", "8e", 0.152, 0.0592, 0.8567]], "relaxed_in": "r²SCAN", "starting_structure": "a measured one from the Crystallography Open Database"}, "ground_state": {"method": "r²SCAN", "program": "our DFT code", "energy_above_hull_meV_per_atom": 0, "magnetic_order": "none"}, "notes_on_the_results": {"notes": ["Aligned by the mean electrostatic potential, HSE06's valence-band top lies 0.38 eV below r²SCAN's, and its conduction-band bottom 0.20 eV above r²SCAN's, whose gap is 2.61 eV with the supercell's settings. These values leave out spin–orbit coupling, which hardly changes the ground state's gap. Unless it is said below, a deep level stays put while those edges move, so its depth changes by that edge's shift.", "The formation energies and levels are from single points in our DFT code with r²SCAN, at the same k-point, on the structures that VASP relaxed: the perfect cell's and the defect's at charges of +1, 0, −1, −2 and −3. The elements' energies are our DFT code's too, as the chemical potentials are. The structures, the spins, the orbitals that decide which states count and the relaxation that follows a capture are VASP's. So are r²SCAN's own gap and band edges above, and the energy by which the perfect crystal traps a carrier, which therefore compares only roughly with the energies here.", "At a charge of −1, with four unpaired electrons and 92% of the atoms' spin on one Fe, it has 3 O at 1.89 to 1.97 Å, where Sb had 3 O at 1.99 to 2.03 Å, and lies 0.7 Å off the site. At a charge of −2, with three unpaired electrons and 90% of the atoms' spin on one Fe, it has 3 O at 1.88 to 2.04 Å, where Sb had 3 O at 1.99 to 2.03 Å, and lies 1.0 Å off the site, and one O atom has moved 0.8 Å off its site. At a charge of 0, with three unpaired electrons and 93% of the atoms' spin on one Fe, it has 4 O at 1.77 to 1.95 Å, where Sb had 3 O at 1.99 to 2.03 Å, and lies 1.0 Å off the site. At a charge of +1, with four unpaired electrons and 84% of the atoms' spin on one Fe, it has 4 O at 1.75 to 1.89 Å, where Sb had 3 O at 1.99 to 2.03 Å, and lies 0.9 Å off the site.", "At a charge of 0 the defect can capture an electron from the conduction-band bottom, which frees 1.73 eV. The atoms then move, by 6.3 amu^½ Å in mass-weighted distance, and give 1.45 eV to phonons, so the emission peaks at 0.29 eV. Of that relaxation, 0.35 eV is the correction for the cell's size, mostly for the ions' polarisation beyond it. The motion and its forces are only those within the cell. By the forces that set off that motion, the phonons' mean energy is 60 meV, and so the Huang–Rhys factor is 24. That makes the band 0.70 eV wide at half its height in the cold, and 0.77 eV at 300 K. The two states' parabolas cross 0.01 eV up, which is the classical barrier to capture without light. Any error in HSE06's gap passes into these energies. Stiff modes rule the phonons' mean energy, and far softer ones the atoms' motion, so that Huang–Rhys factor can't be trusted. This isn't the light of a transition within Fe's own d or f shells, which wasn't calculated. By these energies so much of what the capture frees goes to phonons that it would hardly give light, so its peak and width are only for information. The electron is taken from its band's edge, though by this method it first traps itself in this crystal, by 0.21 eV, which would lower the zero-phonon line by as much. In our tests in GaN, this method's emission peaks were 0.15 to 0.9 eV too low.", "Where Fe has a partly filled d or f shell, its levels are less sure, since r²SCAN misplaces such a shell. The spin isn't settled, since with five unpaired electrons the charge of 0 lies only about 0.03 eV higher than with three. That near the conduction-band bottom, and at so high a charge, (−1/−2) may not lie in the gap at all, given the error of the correction for the cell's size.", "These further numbers aren't settled. A state at a charge of −3 isn't counted, since a carrier is too loosely held for this method to be trusted on its energy. If it is counted, then by r²SCAN's own states, at +1, 0, −1, −2 and −3, (−2/−3) lies 0.05 eV below the conduction-band bottom. A carrier in a wide orbital is counted from its band edge there, and moves with it from r²SCAN to HSE06. The energy of so spread an electron depends on the cell. At its one k-point, the perfect crystal's lowest empty level lies 0.27 eV above the conduction-band bottom.", "O₂ is taken as no richer than at 1000 K and 1 bar, and all else is at 0 K. With the Fermi level less than 0.24 eV below the conduction-band bottom its energy is below zero, so it would form until it had pushed the Fermi level back.", "By this method, the last electron at a charge of −2 is bound hardly more deeply, if at all, than one that traps itself in the perfect crystal, which gains 0.21 eV with its self-interaction avoided. So it may belong or pass to the host, and that charge may not be stable. Only the nearest neighbours are listed, so longer bonds may be left out. HSE06 often makes so wide a gap too narrow, by a few tenths of an eV or, in the widest, by over 2 eV, so levels may lie further from one edge or both than is given, and one just inside the true gap may be missed. The edges' error also passes into the formation energies of charged states, and of those with a shallow or localised carrier.", "Another form of this crystal is 2 meV per atom lower, so this one may be unstable to a distortion that this supercell can't hold.", "The remaining notes are on the crystal's structure and ground state.", "The crystal's relaxation moved far from the starting structure."]}, "run_times": {"this_property": ["Our DFT code, r²SCAN single point, 8 runs: from 8 s (20 atoms, 36 k-points) to 4.7 min (80 atoms, 1 k-point, spin-polarised, charged cell) on 4 vCPUs, summing to 13 min.", "Our DFT code, HSE06 single point (20 atoms, 36 k-points): 53 s on 16 vCPUs (AMD EPYC).", "Our DFT code, r²SCAN single point with band energies (20 atoms, 64 k-points, bands at 4 k-points): 12 s on 4 vCPUs (AMD EPYC).", "Our DFT code, r²SCAN DFPT Γ-point phonons, permittivity and Born charges with their ground state (20 atoms, 48 k-points, further k-points of its own for the field's response): 69 s on 16 vCPUs (AMD EPYC).", "Our DFT code, r²SCAN DFPT Γ-point phonons with their ground state (20 atoms, 160 k-points): 1.7 min on 16 vCPUs (AMD EPYC).", "pydefect, finite-size charge corrections, 27 runs: 3 to 5 s each on 4 vCPUs, summing to 1.9 min.", "Its runs, timed or not, include those on the perfect crystal, and any on an element, but not those behind its hull of competing phases."]}}